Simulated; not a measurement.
{"formula": "MgB12C2", "space_group": "Imma", "property": "Seebeck coefficient against doping and temperature", "of": {"carriers": "electrons"}, "method": {"name": "Boltzmann equation at a constant relaxation time, on HSE06's bands with spin–orbit coupling, as our own script fitted them to its levels and r²SCAN's", "program": "The DFT code and BoltzTraP2 26.3.1", "known_error": "In our only tests with gaps over 1 eV in r²SCAN, on three oxides and TiCoSb, whose gaps reach 2.2 eV, it fell short of all 14 measured coefficients, typically by a third."}, "notes": ["BoltzTraP2 interpolated the bands from 381 k-points that symmetry leaves distinct, and misses further points near the edges by about 2 meV.", "Each mass is that of one parabolic band with as many electrons and the same conductivity or Seebeck coefficient.", "The values without an axis are for grains of all orientations side by side.", "While one sign of carrier conducts, the coefficient depends on how the relaxation time changes with energy, and not on its length. The second set of values has scattering in proportion to the density of states, which in doped crystals missed measurements by more, nearly always falling short, and sometimes had the wrong sign.", "The highest power factor is sought among the dopings of 10¹⁷ to 10²¹ per cm³ that give the coefficient the carriers' own sign, and leave the Fermi level within 0.5 eV of the gap.", "Doping only moves the Fermi level in the static crystal's bands, which is crude at 10²¹ per cm³. Phonon drag and polarons are left out, and whether the crystal can be so doped or so heated isn't calculated.", "The remaining notes are on the crystal's structure and ground state.", "The gap in r²SCAN is typically 20 to 30% too narrow, by our tests."], "values": {"net_doping_per_cm3": [1e+18, 1e+19, 1e+20, 1e+21], "seebeck_coefficient_microvolt_per_K": {"300 K": [-513, -321, -166, -45], "600 K": [-637, -440, -251, -88], "900 K": [-692, -494, -299, -119]}, "seebeck_coefficient_with_scattering_by_density_of_states_microvolt_per_K": {"300 K": [-414, -221, -72, -32], "600 K": [-542, -347, -171, -54], "900 K": [-616, -418, -230, -75]}, "seebeck_coefficient_by_axis_microvolt_per_K": {"a": {"300 K": [-523, -332, -177, -39], "600 K": [-642, -444, -253, -81], "900 K": [-691, -493, -297, -114]}, "b": {"300 K": [-519, -327, -170, -47], "600 K": [-641, -444, -254, -88], "900 K": [-693, -495, -300, -117]}, "c": {"300 K": [-490, -297, -144, -47], "600 K": [-619, -422, -238, -95], "900 K": [-688, -490, -298, -133]}}, "conductivity_over_relaxation_time_1e18_per_ohm_m_s": {"300 K": [0.054, 0.53, 4.9, 40], "600 K": [0.046, 0.46, 4.4, 38], "900 K": [0.041, 0.41, 4.0, 35]}, "conductivity_over_relaxation_time_by_axis_1e18_per_ohm_m_s": {"a": {"300 K": [0.031, 0.31, 3.0, 25], "600 K": [0.028, 0.28, 2.8, 23], "900 K": [0.026, 0.25, 2.5, 22]}, "b": {"300 K": [0.095, 0.94, 8.9, 75], "600 K": [0.084, 0.84, 8.2, 72], "900 K": [0.076, 0.76, 7.5, 67]}, "c": {"300 K": [0.036, 0.35, 2.8, 19], "600 K": [0.025, 0.25, 2.3, 19], "900 K": [0.022, 0.22, 2.1, 18]}}, "fermi_level_above_the_conduction_band_bottom_eV": {"300 K": [-0.08, -0.02, 0.06, 0.23], "600 K": [-0.24, -0.12, 0.01, 0.22], "900 K": [-0.42, -0.24, -0.05, 0.2]}, "conductivity_mass_in_electron_masses": {"300 K": [0.52, 0.53, 0.58, 0.71], "600 K": [0.62, 0.62, 0.64, 0.74], "900 K": [0.68, 0.69, 0.7, 0.79]}, "seebeck_mass_in_electron_masses": {"300 K": [1.2, 1.2, 1.5, 1.5], "600 K": [1.5, 1.5, 1.6, 1.5], "900 K": [1.6, 1.6, 1.6, 1.5]}, "highest_power_factor_over_relaxation_time_1e10_W_per_m_K2_s": {"300 K": 16, "600 K": 36, "900 K": 55}, "doping_at_that_power_factor_per_cm3": {"300 K": 2e+20, "600 K": 4e+20, "900 K": 5e+20}, "seebeck_coefficient_at_that_power_factor_microvolt_per_K": {"300 K": -121, "600 K": -154, "900 K": -164}, "gap_of_these_bands_eV": 2.94}, "structure": {"cell": {"a": 5.603, "b": 9.802, "c": 7.916}, "sites": [["Mg", "4e", 0, 0.25, 0.1379], ["B", "8h", 0, 0.0936, 0.6814], ["B", "8h", 0, 0.1671, 0.4794], ["B", "16j", 0.1615, 0.0641, 0.3396], ["B", "16j", 0.2396, 0.085, 0.948], ["C", "8h", 0, 0.1619, 0.871]], "relaxed_in": "r²SCAN", "starting_structure": "a calculated one from the Materials Project"}, "ground_state": {"method": "r²SCAN", "program": "dft", "energy_above_hull_meV_per_atom": 0, "magnetic_order": "none"}, "notes_on_the_results": {"notes": ["The bands are r²SCAN's, corrected by a fit to HSE06's own levels at 50 k-points. Near the edges the fit misses a point that is left out of it by about 10 meV, on average.", "The bands have a gap of 2.94 eV, against a gap of 2.41 eV in r²SCAN with spin–orbit coupling.", "Within 0.3 eV of their bottom, the conduction bands have minima at the zone-boundary point k = (0.5, 0, 0.5) (2 valleys) and at a point near k = (0.25, 0, 0.01) (2 valleys, 0.08 eV higher). Here k is in the reciprocal axes of the conventional cell. Valleys with a barrier of under 15 meV between them count as one."]}, "run_times": {"this_property": ["r²SCAN+SOC single point with band energies, 8 runs (30 atoms, 45 k-points): from 9 s (bands at 4 k-points) to 46 s (bands at 112 k-points) on 16 vCPUs (AMD EPYC), summing to 3.5 min.", "Gaussian-process model of a hybrid's correction to the bands, 4 runs: 1 to 2 s each on 4 vCPUs (Intel Xeon), summing to 7 s.", "HSE06+SOC single point with band energies, 3 runs (30 atoms, 3×3×3 k-mesh, light settings): from 86 s (bands at 12 k-points) to 1.8 min (bands at 18 k-points) on 16 vCPUs (AMD EPYC), summing to 4.8 min.", "BoltzTraP2, band interpolation and Boltzmann transport (30 atoms, 10 bands, 381 irreducible k-points): 4 s on 4 vCPUs (Intel Xeon).", "BoltzTraP2, band interpolation and search for valleys (30 atoms, 10 bands, 381 irreducible k-points): 3 s on 4 vCPUs (Intel Xeon).", "Together these used 2.2 vCPU-hours."]}}